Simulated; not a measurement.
{"formula": "FeRuRhSi", "space_group": "F-43m", "property": "optical response and colour of a metal", "method": {"name": "r²SCAN", "program": "dft", "known_error": "In our tests on 21 metals, its reflectance near 633 nm missed the measured one by 4 percentage points in the median, but by 19 to 28 in copper, TiN and AuAl₂, and in an earlier test by 38 in VN."}, "notes": ["The spectrum is that of independent particles, without local fields or spin–orbit coupling. The free electrons' damping isn't calculated, but taken as 0.1 eV. The transitions between bands are smeared by 0.1 eV, and their lifetimes, which would smooth peaks and dips, are left out.", "A reflectance is a flat surface's at normal incidence, and the colour is that of its mirror reflection in daylight. They and ε are means over polarisations. The film is free-standing and has that mean ε, and the sunlight is AM1.5G. The sphere is far smaller than the wavelength, and a value for a range is a mean over photon energy.", "These are the figures of the magnetic order that is given, and can change much with that order. The plasma energy and colour can be far off if the moments are false.", "The lowest plasmon is taken as the first energy at which ε₁ rises through zero with an ε₂ under 2, or under 5 if that zero is sharp. The strongest peak of energy loss can lie far higher. Over 8 eV ε₁ often grazes zero, so the plasmon can be many eV wide, and another zero could have counted. Its energy hasn't been tested against measurement.", "The remaining notes are on the crystal's structure and ground state.", "r²SCAN puts the magnetic metals Cr, Fe and Co too low in energy beside many of their compounds, so one that has been made can seem unstable, most of all where that element is among its competing phases.", "r²SCAN can give a metal moments that are too large, or that the real one lacks, and can choose the wrong order."], "caution": "The crystal's structure or ground state is in some doubt; see the notes after the results.", "values": {"unscreened_plasma_energy_of_free_electrons_eV": 4.24, "lowest_plasmon_eV": 20.38, "interband_onset_eV": null, "reflectance_percent": {"450 nm": 57, "550 nm": 54, "633 nm": 52, "650 nm": 51}, "permittivity_at_633_nm": {"ε1": 18, "ε2": 23}, "interband_ε2": {"0.5 eV": 8.8, "0.75 eV": 11, "1 eV": 15, "1.25 eV": 14, "1.5 eV": 17, "2 eV": 24, "3 eV": 23, "5 eV": 9.0}, "colour_CIELAB": {"L*": 78, "a*": 2, "b*": -3, "C*": 4}, "sunlight_absorbed_by_an_opaque_piece_percent": 49, "daylight_through_a_10_nm_film_percent": 16, "absorption_of_a_small_sphere_in_water_um2_per_um3": {"400 to 700 nm": 8.1, "700 to 1350 nm": 4.0}, "mean_interband_ε2_from_800_to_2500_nm": 13}, "structure": {"cell": {"a": 5.894}, "sites": [["Fe", "4a", 0, 0, 0], ["Ru", "4c", 0.25, 0.25, 0.25], ["Rh", "4d", 0.75, 0.75, 0.75], ["Si", "4b", 0.5, 0.5, 0.5]], "relaxed_in": "r²SCAN", "starting_structure": "a calculated one from the Alexandria database"}, "ground_state": {"method": "r²SCAN", "program": "dft", "energy_above_hull_meV_per_atom": 15, "magnetic_order": "ferromagnetic"}, "notes_on_the_results": {"notes": ["The mean ε₁ first rises through zero at 0.77 eV, but with an ε₂ of 16 that is too damped to count as a plasmon. The lowest zero that is sharp, or has little loss, is the plasmon at 20.38 eV.", "Up to 8 eV, the mean ε₂ of the transitions between bands has local peaks of 27 at 2.2 eV and 33 at 2.8 eV. It is already over 1 at 0.3 eV, the lowest energy that is looked at, so no onset is given. A clear window, in which it stays under 1 just above the plasmon, is looked for only where the plasmon lies under 5 eV.", "Between 0.5 and 5 eV, a small sphere of it in water absorbs with its most prominent peak at 0.75 eV, where its cross-section for each volume is 5.1 μm² per μm³ and ε is −1.4 + 16i. By 5 eV that cross-section has risen further, to 56. The sphere's plasmon needs ε₁ near −3.5 and a small ε₂.", "The remaining notes are on the crystal's structure and ground state.", "The ground state leaves out spin–orbit coupling, which is strong on Ru, and can change or remove the moments, and with them the order and any gap."]}, "run_times": {"this_property": ["r²SCAN single point with independent-particle optics (4 atoms, 16×16×16 k-mesh, 62 bands, k·p interpolation between the k-points, spin-polarised): 95 s on 4 vCPUs (AMD EPYC)."]}}